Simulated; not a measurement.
{"formula": "MgIn2F8", "space_group": "C2/m", "property": "band gap", "method": {"name": "HSE06, without phonons or spin–orbit coupling, but for the values that name the coupling", "program": "dft"}, "notes": ["Coordinates of k are in the reciprocal axes of the conventional cell."], "values": {"band_gap_eV": 6.42, "gap_type": "indirect, but nearly direct", "valence_top_at": "zone-boundary point k = (0, 0, 0.5)", "conduction_bottom_at": "Γ", "least_direct_gap_eV": 6.44, "least_direct_gap_at": "Γ", "band_gap_with_spin_orbit_eV": 6.42}, "structure": {"cell": {"a": 8.786, "b": 6.647, "c": 4.844, "beta": 106.1}, "sites": [["Mg", "2a", 0, 0, 0], ["In", "4i", 0.3212, 0, 0.5779], ["F", "4i", 0.1472, 0, 0.7768], ["F", "4i", 0.4294, 0, 0.2357], ["F", "8j", 0.1439, 0.1943, 0.2746]], "relaxed_in": "r²SCAN", "starting_structure": "a calculated one from the Alexandria database"}, "ground_state": {"method": "r²SCAN", "program": "dft", "energy_above_hull_meV_per_atom": 22, "band_gap_eV": 4.96, "magnetic_order": "none"}, "notes_on_the_results": {"notes": ["Spin–orbit coupling doesn't change the gap in r²SCAN on this structure, and so is taken not to change HSE06's."], "on_the_method": {"known_error": "In our tests on 19 halides to which it gave over 6 eV, HSE06 was 2 eV narrower than the measured gap on average."}}, "run_times": {"this_property": ["HSE06 single point with band energies (11 atoms, 36 k-points, bands at 4 k-points): 12 s on 16 vCPUs (AMD EPYC).", "r²SCAN+SOC single point with band energies (11 atoms, 64 k-points, with a search for the band edges over many further k-points): 9 s on 16 vCPUs (AMD EPYC).", "Together these used 5.6 vCPU-minutes.", "Of these, the runs added for a study of the band edges with spin–orbit coupling (methods run: r²SCAN+SOC) used 2.4 vCPU-minutes.", "A calculation may also rest on runs that weren't added for it."]}}